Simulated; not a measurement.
{"material": "amorphous Ge₃₆As₃₀Te₃₄", "nominal_atomic_percent": {"As": 30.0, "Ge": 36.0, "Te": 34.0}, "how_its_cells_were_made": "A learned potential (a NEP) cooled 6 melts of about 100 atoms (starting temperature 1200 K) at 0.7 K/ps, under 0.3 GPa, and another, PET-MAD, annealed them. VASP, in r²SCAN+rVV10 without spin, then relaxed each glass's atoms and volume at 0 K. The melts were cooled under a load, which was chosen to bring six trial glasses near their measured densities. So fast a quench leaves more disorder than a real glass has, and the composition may really crystallise or unmix.", "cell": "Number 2 of 6. One cell's values scatter about the glass's.", "atoms_in_the_cell": {"As": 30, "Ge": 36, "Te": 34}, "structure": {"method": "A learned potential's quench, last relaxed in r²SCAN+rVV10 by our DFT code.", "cubic_cell_side_angstrom": 14.197, "positions_angstrom": {"As": [[0.97, 3.31, 5.78], [11.42, 13.01, 1.26], [3.19, 12.96, 2.21], [9.33, 7.05, 2.84], [2.29, 14.05, 4.27], [0.63, 0.91, 11.45], [10.72, 9.99, 11.27], [9.85, 5.35, 8.9], [8.32, 6.54, 5.03], [11.43, 5.16, 7.0], [9.7, 1.13, 3.6], [11.91, 13.51, 11.73], [0.61, 3.93, 8.19], [6.54, 9.3, 11.22], [0.31, 0.69, 13.9], [1.07, 11.64, 1.99], [13.79, 12.57, 0.26], [13.69, 5.16, 4.89], [6.93, 10.9, 13.05], [0.11, 12.86, 3.98], [7.01, 7.18, 1.39], [1.73, 6.34, 2.2], [5.12, 7.16, 2.99], [4.15, 9.44, 2.53], [8.69, 7.53, 8.51], [10.38, 3.38, 4.3], [11.47, 1.21, 1.82], [10.06, 13.52, 13.4], [8.15, 4.01, 5.09], [3.88, 5.28, 1.85]], "Ge": [[7.53, 9.25, 5.06], [3.64, 5.82, 13.61], [5.6, 2.62, 5.76], [11.01, 1.42, 10.75], [12.82, 9.47, 9.43], [3.26, 12.32, 5.71], [10.75, 12.17, 10.1], [7.34, 9.6, 1.01], [1.66, 6.34, 4.69], [0.36, 8.23, 7.87], [8.83, 8.44, 10.77], [10.65, 7.18, 5.84], [6.82, 1.3, 10.53], [3.59, 9.95, 4.94], [2.55, 2.69, 11.49], [10.61, 8.85, 7.66], [5.59, 14.06, 12.68], [9.52, 11.96, 2.7], [13.0, 10.63, 12.93], [4.88, 13.56, 7.21], [2.79, 5.0, 8.42], [4.56, 3.38, 9.5], [8.23, 4.03, 7.57], [6.96, 10.93, 9.19], [6.7, 7.18, 12.97], [13.47, 6.0, 8.06], [8.07, 1.71, 8.36], [2.61, 0.03, 0.21], [1.87, 8.78, 1.24], [7.55, 1.61, 2.27], [9.96, 4.72, 2.26], [0.17, 14.07, 8.25], [13.5, 0.89, 3.29], [0.98, 7.71, 11.72], [9.41, 11.15, 13.05], [14.03, 4.66, 2.48]], "Te": [[1.37, 4.75, 12.9], [2.54, 7.57, 9.23], [1.07, 8.9, 5.26], [13.61, 8.5, 0.23], [6.12, 5.35, 8.21], [4.77, 12.42, 9.52], [5.1, 1.7, 3.27], [12.73, 6.73, 10.49], [9.31, 6.71, 12.67], [3.52, 8.46, 13.33], [13.11, 2.89, 11.24], [12.04, 7.7, 3.72], [1.3, 2.49, 2.5], [8.86, 2.49, 11.82], [3.45, 12.27, 12.93], [7.22, 0.24, 6.28], [13.28, 1.45, 5.89], [5.51, 4.95, 12.02], [7.12, 13.73, 0.73], [12.44, 12.14, 8.08], [1.46, 11.83, 7.53], [5.38, 9.22, 6.69], [3.48, 1.58, 7.42], [11.05, 11.62, 4.78], [4.13, 2.04, 13.65], [3.88, 5.49, 5.98], [6.58, 11.05, 3.15], [0.73, 10.45, 11.11], [9.05, 10.9, 6.73], [10.0, 9.77, 1.08], [8.24, 12.95, 10.46], [10.61, 1.24, 8.18], [7.86, 3.85, 0.96], [12.11, 4.73, 0.71]]}}, "density": {"method": "The volume that VASP's r²SCAN+rVV10 gave after the learned potential's quench.", "known_error": "It was about 4% under the measured density in 32 chalcogenide glasses and films.", "g_per_cm3": 5.34}, "thermal_conductivity": {"method": "Calculated by the harmonic theory of Allen and Feldman, in r²SCAN+rVV10 without spin, by our plane-wave PAW DFT code. That relaxed the cell's atoms again at its volume, to 0.003 eV/Å, and found its force constants by perturbation theory, at 300 eV and Γ. They were interpolated to 4×4×4 wavevectors. The long-ranged forces of the Born charges are left out in this cell, where the filled and empty levels at that k-point, which may be a defect's, lie within 0.5 eV, and the levels there are smeared by 0.05 eV. A mode's diffusivity sums its couplings to the others by the heat flux, and we gave that sum's delta function a Gaussian's standard deviation of 0.38 meV, which is four spacings of the lower half of the modes. The modes have Bose–Einstein statistics, and the structure is frozen at every temperature. Anharmonicity, the long free paths of sound waves, any electrons' heat and a film's interfaces are left out.", "known_error": "It usually reads low, and it failed its check on changes. For about 35 chalcogenide glasses and films at room temperature, it gave a median of about 0.75 of the measured value, and 0.6 to 1.15 for eight in ten. Most bulk selenides read about 0.7, as did Ge₂Sb₂Te₅, the best-measured film, while one laboratory's films and two Te-rich glasses mostly read high. It followed the changes among bulk Ge–Ga–Se glasses, but among like tellurides it did worse than assuming none. Other temperatures are unchecked, and many such glasses soften or crystallise below 600 K.", "at_300_k_w_per_m_k": 0.173, "along_x_y_and_z_at_300_k_w_per_m_k": [0.179, 0.169, 0.172], "by_temperature_w_per_m_k": {"100 K": 0.159, "150 K": 0.167, "200 K": 0.17, "250 K": 0.172, "300 K": 0.173, "400 K": 0.174, "500 K": 0.175, "600 K": 0.175}}, "run_times": ["r²SCAN+rVV10 relaxation, perturbation theory and Allen–Feldman sums in our DFT code (100 atoms): 886 s on 16 vCPUs (AMD EPYC)."]}